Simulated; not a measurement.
{"formula": "CaAg2SiS4", "space_group": "I222", "property": "point defect", "of": {"defect": "S vacancy"}, "method": {"name": "DD-RSH-CAM supercell at one k-point, with the atoms held where r²SCAN left them after a search in PBEsol, and corrected for its size", "program": "VASP 6.6.1, with our DFT code for the band gap and the permittivities, and pydefect 0.10.1 for the correction", "known_error": "Seven anion vacancies' levels were 0.2 eV from measured ones on average."}, "notes": ["Charges from +2 to 0 were calculated, in a supercell of 48 atoms whose images lie 10.0 Å apart. There, at one mean-value k-point, away from Γ, VASP relaxed eight defect structures with PBEsol, and then, with r²SCAN, the best at each charge that the defect held. A relaxation stops, often at its first step in the second functional, once it is predicted to gain under 4 meV more in the first or 8 meV in the second, and that gain is counted. One that runs out of steps may have up to 50 meV left. The size correction (after Kumagai and Oba) uses a static permittivity of 10.3 to 18.3 by axis.", "Only the nearest neighbours are listed, so longer bonds may be left out.", "The remaining notes are on the crystal's structure and ground state.", "r²SCAN puts Cu's and Ag's filled d levels too high, so such a compound's gap is typically 0.6 to 1.1 eV too narrow, and can close."], "caution": "Some of these results are doubtful; see the notes after them.", "structure": {"cell": {"a": 6.815, "b": 7.096, "c": 7.027}, "sites": [["Ag", "4g", 0, 0.2876, 0], ["Ca", "2b", 0.5, 0, 0], ["Si", "2c", 0, 0, 0.5], ["S", "8k", 0.1801, 0.1734, 0.3242]], "relaxed_in": "r²SCAN", "starting_structure": "a calculated one, made by putting other elements into a structure from the Materials Project or the Crystallography Open Database and relaxing it with the learned potential PET-OMat"}, "values": {"host_band_gap_eV": 1.99, "stable_charges": [0], "further_charges_may_be_stable": true, "transition_levels": []}, "ground_state": {"method": "r²SCAN", "program": "our DFT code", "energy_above_hull_meV_per_atom": 32, "magnetic_order": "none"}, "notes_on_the_results": {"notes": ["The perfect crystal gains by a distortion that a defect or a carrier set off in another calculation, so it is probably unstable at 0 K, and these numbers are for the undistorted form.", "VASP then ran DD-RSH-CAM on two of the defect's structures and on the perfect cell, with the atoms held. Those are the states that were stable in r²SCAN or might become so, and the hybrid hasn't tested any other charge. The valence-band top is the perfect cell's highest level, moved by r²SCAN's step from its k-point to the true top, and the gap of 2.0 eV is DD-RSH-CAM's by our DFT code. DD-RSH-CAM's share of exact exchange falls from 100% at short range to 17% at long range, which is the inverse of the crystal's electronic permittivity, and is half way between at 0.4 Å.", "The defect is neutral at every Fermi level, with no level found in the gap. No positive state was found to be stable in the gap (though the crossing (+2/0) lies only 0.17 eV inside the valence band). No negative state was found to be stable in the gap.", "Counting from the valence-band top, the study from r²SCAN's energies, in HSE06's gap of 1.5 eV, has no level in the gap.", "At a charge of 0, one Ag atom nearby moves 1.9 Å towards the site, and then has 2 Si at 2.44 to 3.36 Å, 1 S at 2.53 Å, 2 Ag at 3.16 to 3.22 Å and 2 Ca at 3.47 Å.", "No run was made at a negative charge, since the search stops where PBEsol shows no level of the defect's own for more electrons, so such a state isn't ruled out."]}, "run_times": {"this_property": ["Our DFT code, r²SCAN DFPT permittivity and Born charges with their ground state (8 atoms, 5×5×5 k-mesh, further k-points of its own for the field's response): 29 s on 16 vCPUs (AMD EPYC).", "Our DFT code, RPA@r²SCAN dielectric matrix at one q-point with its ground state (8 atoms, 4 k-points, 709 empty bands, 150 eV screening cutoff): 21 s on 16 vCPUs (Intel Xeon).", "Our DFT code, DD-RSH-CAM single point (8 atoms, 108 k-points): 57 s on 16 vCPUs (Intel Xeon).", "Our DFT code, r²SCAN single point (8 atoms, 4×4×4 k-mesh): 6 s on 4 vCPUs (AMD EPYC 9R45).", "Our DFT code, HSE06 single point (8 atoms, 108 k-points): 38 s on 16 vCPUs (AMD EPYC).", "Our DFT code, r²SCAN single point with band energies (8 atoms, 108 k-points, bands at 4 k-points): 9 s on 4 vCPUs (AMD EPYC).", "Our DFT code, r²SCAN DFPT Γ-point phonons, permittivity and Born charges with their ground state (8 atoms, 5×5×5 k-mesh, further k-points of its own for the field's response): 46 s on 16 vCPUs (Intel Xeon).", "pydefect, finite-size charge corrections, 8 runs: 2 to 3 s each on 4 vCPUs, summing to 17 s.", "Its runs, timed or not, include those on the perfect crystal, and the semilocal search for the defect's structures."]}}